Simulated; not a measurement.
{"material": "amorphous Hf₅₆Ti₄₄ oxide", "nominal_atomic_percent": {"Hf": 18.67, "O": 66.67, "Ti": 14.67}, "how_its_cells_were_made": "The learned potential PET-MAD-S 1.6 cooled 6 melts of about 102 atoms (starting temperature 3900 to 4400 K) at 87 to 97 K/ps, with its pressure corrected to DFT's, to 45% of their starting temperature, and then to 300 K in a few ps. VASP, in r²SCAN+rVV10 without spin, then relaxed each glass's atoms and volume at 0 K. Springs kept the hot anions from pairing. So fast a quench leaves more disorder than a real glass has, and the composition may really crystallise or unmix.", "cell": "Number 1 of 5. One cell's values scatter about the glass's.", "atoms_in_the_cell": {"Hf": 19, "O": 68, "Ti": 15}, "structure": {"method": "A learned potential's quench, last relaxed in r²SCAN+rVV10 by our DFT code.", "cubic_cell_side_angstrom": 10.758, "positions_angstrom": {"Hf": [[5.44, 6.73, 5.21], [6.99, 4.07, 5.74], [2.77, 8.83, 1.04], [0.67, 0.54, 7.48], [2.5, 3.61, 7.45], [4.35, 9.66, 3.96], [8.11, 0.61, 6.83], [8.25, 5.7, 2.75], [10.4, 8.4, 5.77], [1.33, 0.64, 3.8], [6.76, 1.37, 3.82], [3.39, 0.97, 9.52], [10.68, 8.14, 2.7], [3.91, 3.94, 4.14], [10.16, 5.16, 7.74], [4.29, 1.06, 6.38], [10.09, 2.97, 5.34], [7.66, 9.15, 3.5], [3.62, 6.66, 9.34]], "O": [[2.49, 5.3, 8.46], [3.41, 2.79, 5.82], [10.75, 6.2, 9.67], [3.01, 2.32, 0.11], [4.54, 8.52, 2.26], [8.96, 4.52, 6.26], [9.72, 1.76, 0.55], [9.01, 4.37, 1.12], [6.07, 8.52, 4.49], [7.69, 6.73, 10.53], [8.39, 5.47, 8.73], [2.76, 10.41, 5.15], [7.09, 7.57, 2.16], [4.2, 9.96, 0.05], [2.42, 5.14, 4.69], [10.24, 1.82, 3.51], [4.98, 0.77, 4.48], [7.17, 5.77, 4.54], [3.97, 6.84, 0.6], [9.57, 6.81, 1.52], [5.91, 3.22, 4.11], [5.16, 1.53, 1.61], [5.48, 0.91, 9.73], [3.75, 7.87, 7.74], [10.26, 7.17, 7.41], [0.32, 9.63, 4.1], [5.68, 7.84, 9.32], [9.35, 4.17, 3.6], [6.43, 7.06, 7.06], [0.29, 6.78, 4.22], [1.66, 2.13, 8.43], [1.1, 9.24, 7.77], [0.69, 4.04, 6.59], [7.29, 9.76, 7.74], [1.6, 7.87, 5.88], [10.44, 0.52, 9.31], [0.83, 1.45, 5.62], [5.0, 4.89, 5.81], [6.64, 4.0, 7.71], [6.47, 10.5, 2.52], [1.9, 10.58, 10.3], [9.75, 1.9, 7.28], [7.75, 10.66, 4.86], [2.6, 2.38, 3.51], [7.16, 9.65, 0.05], [8.09, 2.31, 5.28], [2.0, 7.87, 10.04], [4.81, 9.75, 6.51], [9.8, 8.7, 10.06], [2.9, 0.1, 7.64], [1.23, 1.25, 1.71], [4.16, 3.7, 2.06], [4.57, 6.03, 3.41], [0.78, 9.39, 1.34], [3.71, 7.92, 4.98], [6.25, 3.3, 10.48], [9.79, 10.15, 6.59], [9.06, 9.36, 1.97], [4.21, 2.45, 8.21], [5.17, 5.35, 9.3], [2.0, 7.64, 2.59], [7.58, 2.38, 2.21], [7.81, 1.65, 8.85], [10.04, 3.83, 9.36], [9.02, 7.94, 4.32], [6.52, 5.12, 1.87], [3.06, 10.58, 2.54], [6.18, 1.5, 6.86]], "Ti": [[9.24, 5.55, 10.46], [3.25, 1.88, 1.83], [5.86, 8.74, 7.72], [0.41, 0.24, 0.44], [8.33, 8.4, 0.51], [9.36, 2.77, 2.14], [2.85, 9.04, 6.67], [2.13, 6.85, 4.32], [5.25, 6.81, 1.91], [5.76, 10.71, 0.56], [0.35, 7.99, 9.08], [5.92, 3.36, 1.45], [6.63, 6.21, 8.87], [6.11, 2.59, 8.72], [9.47, 2.09, 9.41]]}}, "density": {"method": "The volume that VASP's r²SCAN+rVV10 gave after the learned potential's quench.", "known_error": "It was 4% from the measured density (root mean square) in 45 oxide glasses and dense films.", "g_per_cm3": 6.93}, "thermal_conductivity": {"method": "Calculated by the harmonic theory of Allen and Feldman, in r²SCAN+rVV10 without spin, by our plane-wave PAW DFT code. That relaxed the cell's atoms again at its volume, to 0.003 eV/Å, and found its force constants by perturbation theory, at 500 eV and Γ. They were interpolated to 4×4×4 wavevectors, with the long-ranged forces of the Born charges. A mode's diffusivity sums its couplings to the others by the heat flux, and we gave that sum's delta function a Gaussian's standard deviation of 1.2 meV, which is four spacings of the lower half of the modes. The modes have Bose–Einstein statistics, and the structure is frozen at every temperature. Anharmonicity, the long free paths of sound waves, any electrons' heat and a film's interfaces are left out.", "known_error": "It usually reads low, and it failed its check on films. For about 55 bulk oxide glasses at room temperature, it gave a median 0.8 of the measured value, and 0.65 to 1.1 for eight in ten. About a quarter of those were measured as diffusivities, which we multiplied by our own heat capacities. For 19 oxide and nitride films the median was 0.8 too, but that range was 0.5 to 1.6, and it predicted the changes between one laboratory's films no better than assuming none. In–Zn and In–Ga–Zn oxides read 0.45 to 0.75, and no oxide of Hf or Zr could be checked. Other temperatures are nearly unchecked, and the cold values can be much lower still, as Si₃N₄'s was at 100 K.", "at_300_k_w_per_m_k": 0.882, "along_x_y_and_z_at_300_k_w_per_m_k": [0.904, 0.853, 0.89], "by_temperature_w_per_m_k": {"100 K": 0.392, "150 K": 0.569, "200 K": 0.707, "250 K": 0.808, "300 K": 0.882, "400 K": 0.977, "500 K": 1.03, "600 K": 1.06}}, "dielectric_response": {"method": "Perturbation theory in r²SCAN+rVV10 by our DFT code, on a shifted 2×2×2 mesh, with the ions' part from the harmonic modes at Γ. One soft mode can dominate that part in a cell.", "known_error": "These weren't themselves checked against measurements. In 356 oxide cells both constants were a median 2% above those of a method in VASP, whose static constant erred by about 25% against measured oxides. That one was 1.6 to 1.8 times too high for five of nine films with much La or Zr, and only 0.4 to 0.6 of the four highest measured constants, those of Nb₂O₅, SrTa₂O₆, LaLuO₃ and a bismuth borate.", "electronic_dielectric_constant": 4.72, "static_dielectric_constant": 21.4, "mean_born_charges_e": {"Hf": 5.18, "O": -2.52, "Ti": 4.87}}, "notes_on_the_results": {"remarks": ["One melt gave no relaxation. The relaxation stalled."]}, "run_times": ["r²SCAN+rVV10 relaxation, perturbation theory with a field and Allen–Feldman sums in our DFT code (102 atoms): 796 s on 16 vCPUs (AMD EPYC)."]}